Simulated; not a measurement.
{"formula": "RbNaInCl3", "space_group": "P2_1/m", "property": "band gap", "method": {"name": "HSE06, without phonons or spin–orbit coupling, but for the values that name the coupling", "program": "dft"}, "notes": ["HSE06's band edges were sought on its k-mesh, at points where the ground state's bands lie at or near their edges, and where its own levels pointed to a narrower gap. So a place that symmetry doesn't fix is usually taken from those bands, and is only rough.", "Coordinates of k are in the reciprocal axes of the conventional cell."], "values": {"band_gap_eV": 4.06, "gap_type": "indirect", "valence_top_at": "near k = (0, 0.14, 0)", "conduction_bottom_at": "zone-boundary point k = (0.5, 0, −0.5)", "least_direct_gap_eV": 4.1, "least_direct_gap_at": "zone-boundary point k = (0.5, 0, −0.5)", "band_gap_with_spin_orbit_eV": 4.04}, "structure": {"cell": {"a": 9.127, "b": 4.294, "c": 10.066, "beta": 93.13}, "sites": [["Rb", "2e", 0.1391, 0.25, 0.1803], ["Na", "2e", 0.1425, 0.25, 0.589], ["In", "2e", 0.6139, 0.25, 0.1765], ["Cl", "2e", 0.139, 0.25, 0.8547], ["Cl", "2e", 0.6161, 0.25, 0.9076], ["Cl", "2e", 0.841, 0.25, 0.5649]], "relaxed_in": "r²SCAN+rVV10", "starting_structure": "a calculated one from the Alexandria database"}, "ground_state": {"method": "r²SCAN+rVV10", "program": "dft", "energy_above_hull_meV_per_atom": 111, "band_gap_eV": 3.54, "magnetic_order": "none"}, "notes_on_the_results": {"notes": ["The gap with spin–orbit coupling is HSE06's, less the 0.02 eV that the coupling takes from the gap in r²SCAN on this structure."], "on_the_method": {"known_error": "In our tests on ten ionic halides to which it gave 4 to 6 eV, HSE06 was 1.1 to 2.6 eV narrower than the measured band gap."}}, "run_times": {"this_property": ["HSE06 single point with band energies (12 atoms, 12 k-points, bands at 8 k-points): 26 s on 16 vCPUs (Intel Xeon).", "r²SCAN single point, 2 runs (12 atoms): 7 s (24 k-points) and 25 s (108 k-points) on 4 vCPUs (Intel Xeon).", "r²SCAN single point with band energies, 2 runs (12 atoms, 24 k-points): 7 s (bands at 53 k-points) and 19 s (bands at 73 k-points) on 16 vCPUs (Intel Xeon).", "r²SCAN single point with band energies (12 atoms, 24 k-points, bands at 15 k-points): 19 s on 4 vCPUs (Intel Xeon).", "r²SCAN+SOC single point with band energies (12 atoms, 24 k-points, with a search for the band edges over many further k-points): 13 s on 16 vCPUs (Intel Xeon).", "Together these used 21 vCPU-minutes.", "Of these, the runs added for a study of the band edges with spin–orbit coupling (methods run: r²SCAN, r²SCAN+SOC) used 14 vCPU-minutes.", "A calculation may also rest on runs that weren't added for it."]}}